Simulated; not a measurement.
{"material": "amorphous SiO₂/largely crystalline HfO₂ with an oxide layer of 75% Ti and 25% Bi", "family": "dipole layers between amorphous silica and largely crystalline hafnia", "design": {"dopant": "Ti", "codopant": "Bi", "share": 25}, "added_cations_1e14_per_cm2": {"Bi": 1.81, "Ti": 5.44}, "method": "Learned potentials made this structure. NEP89 quenched the two films, and PET-MAD relaxed them, and then, with every mass set to 25 u, melted the middle of the stack at 5000 K, held it at 3200 K for 4.5 ps, cooled it to 1400 K in 9 ps and then to 100 K, and relaxed it. r²SCAN at 500 eV (PAW, Γ point, dipole correction) then relaxed it for up to 12 steps, towards 0.12 eV/Å. Atoms tagged 0 stayed where the potentials put them, and those tagged 2 moved as one body. The undoped stacks' and crystalline oxides' values were calculated beforehand in the DFT code, with the same PAW files. A threshold shift is the vacuum step of a blank, which is the same stack with a layer of HfO₂, less this stack's.", "check_against_measurements": "This method missed its check: for six elements, differences between mean shifts were 0.32 V off, where 0.25 was allowed and predicting no change gives 0.44. That supports a large change's direction, and not its size. The other quantities are unchecked. No measured shift was compared for Bi. Measured with Ti alone, in other stacks: about +0.25 V for 1 nm of its oxide (Maeng et al., Applied Physics Letters 96, 082905, 2010).", "limits": "There is no silicon channel, gate metal or fixed charge, and the layer was put at the interface by hand. The potentials have no explicit long-range electrostatics. PET-MAD's energies favour large dipoles more than r²SCAN's do, so it probably exaggerates differences between layers. The slab's free faces can set its gap. The melt's height is fixed by an assumed volume for each oxide, which the added thickness mostly repeats.", "note": "This is one small glass. Its step scatters from glass to glass by 0.6 to 1.2 V, depending on the layer, so only the mean of many is a prediction. A state's shares are as the DFT code divides it among the atoms, and another division would give other shares.", "zero_of_the_shifts": "The blank only adds HfO₂ to HfO₂, which should shift nothing, yet its vacuum step lies 0.26 ± 0.05 V from that of the stack with no layer, for an unknown cause. So the zero of these shifts is unsure by about that much, and those from the blank were mostly more negative than the measured ones.", "threshold_shift_of_all_cells_V": {"mean": -0.28, "standard_error": 0.057, "cells": 126, "mean_from_the_stack_with_no_layer": -0.018}, "r2SCAN": {"vacuum_step_hafnia_less_silica_eV": -2.589, "slab_gap_eV": 3.212, "highest_filled_state_shares": {"O": 0.94, "Si": 0.02, "Hf": 0.01, "Ti": 0.01, "Bi": 0.02}, "lowest_empty_state_shares": {"O": 0.21, "Si": 0.0, "Hf": 0.06, "Ti": 0.73, "Bi": 0.0}, "threshold_shift_V": 1.841, "largest_force_left_eV_per_angstrom": 0.112, "dopants": {"Bi": {"effective_coordination_number": 4.1, "oxygen_bond_angstrom": 2.2, "share_of_its_oxygens_on_Si": 0.11, "share_of_its_oxygens_on_Hf": 0.89}, "Ti": {"effective_coordination_number": 4.25, "oxygen_bond_angstrom": 1.865, "share_of_its_oxygens_on_Si": 0.28, "share_of_its_oxygens_on_Hf": 0.68}}, "Si_O_Si_bridges": 43, "oxygens_on_one_Si": 10, "O_O_bonds": 0}, "structure_from_the_learned_potentials": {"cell_angstrom": [10.5, 10.5, 29.0], "elements": "O Si Si O Si Si O O O O O O O O Si Si O Si O O Si O Si O O O O O O O O O Si Si Si Si O Si O O O O O O O O O Si Si Si O O Si O Si Si Si O O Si O Si O O O O O O O O Si O O O O Hf O Hf Hf O O Hf O O Hf O O O O O O O O O Hf O O O O Hf Hf O Hf Hf Hf O O Hf O Hf O O Hf Hf Hf O Hf O Hf Hf O Hf O O O O O O O O O O O O Hf O O Hf O O Hf Hf O O Ti O O O Ti Bi Ti O Ti O O O Ti O Ti O O Bi O O O O O", "tags": "00111101010010011110101010000111100000111001111110000100010111100000100121211221211121122222111212121221122221222221121211111112212111122221121211111111111111111111111", "positions_angstrom": [[3.792, 8.636, 7.644], [7.759, 6.128, 5.911], [9.821, 1.058, 9.372], [5.179, 9.154, 12.605], [10.451, 8.741, 8.855], [2.19, 9.23, 10.923], [2.529, 9.743, 5.715], [4.218, 4.944, 9.809], [0.84, 8.974, 7.518], [9.58, 7.433, 8.742], [9.82, 1.981, 8.047], [0.315, 0.647, 6.027], [0.954, 8.632, 10.099], [5.934, 2.507, 5.621], [5.158, 8.145, 8.385], [7.516, 1.034, 11.357], [8.014, 7.334, 11.891], [3.159, 1.099, 9.086], [6.382, 0.626, 10.267], [5.305, 6.587, 8.003], [1.999, 0.541, 13.3], [7.894, 6.068, 7.522], [4.648, 5.054, 13.158], [7.062, 10.428, 5.575], [6.135, 3.071, 9.739], [6.581, 5.103, 5.463], [7.075, 1.338, 7.773], [5.059, 8.904, 5.338], [7.426, 7.683, 5.502], [5.252, 8.167, 10.038], [3.098, 7.973, 11.352], [7.407, 2.326, 12.291], [8.029, 5.838, 11.287], [0.003, 4.905, 6.05], [1.467, 10.311, 6.8], [2.9, 5.617, 5.844], [6.392, 8.9, 7.643], [5.436, 4.038, 5.928], [4.943, 3.898, 12.05], [4.926, 6.55, 12.498], [5.628, 4.737, 14.459], [0.161, 3.307, 5.897], [8.515, 2.015, 5.724], [6.572, 5.45, 10.723], [1.61, 9.833, 12.303], [8.761, 1.669, 10.443], [2.729, 2.43, 9.952], [1.436, 2.305, 10.976], [6.066, 1.622, 9.016], [7.073, 1.446, 6.154], [10.377, 5.223, 7.649], [4.625, 1.343, 8.352], [3.629, 8.592, 6.008], [8.932, 5.35, 9.988], [6.535, 8.962, 6.004], [9.963, 1.967, 6.426], [4.356, 5.309, 8.268], [6.871, 8.923, 14.531], [9.2, 5.596, 5.329], [5.487, 4.276, 10.592], [3.117, 10.301, 10.08], [4.697, 7.964, 11.621], [9.464, 10.03, 9.006], [1.372, 5.433, 5.376], [4.016, 4.548, 5.257], [2.956, 5.472, 7.469], [5.168, 4.098, 7.543], [2.117, 0.875, 7.873], [0.684, 1.035, 10.232], [3.246, 7.139, 5.436], [9.157, 5.873, 8.502], [0.91, 3.438, 15.892], [4.271, 7.413, 23.743], [0.473, 3.361, 20.144], [0.773, 10.227, 23.698], [9.612, 2.523, 15.654], [0.919, 9.174, 16.628], [0.773, 3.607, 22.208], [4.273, 8.859, 22.221], [2.71, 10.463, 18.354], [6.025, 5.022, 21.727], [2.457, 7.772, 16.239], [5.594, 7.489, 18.067], [3.988, 3.423, 16.21], [4.272, 3.606, 22.21], [0.945, 8.685, 20.058], [9.572, 2.709, 17.954], [6.025, 10.272, 21.737], [0.772, 4.972, 23.683], [7.77, 10.226, 23.698], [7.775, 4.974, 23.683], [2.523, 5.021, 21.727], [4.136, 5.77, 19.761], [6.546, 9.861, 17.723], [2.994, 1.111, 20.05], [7.77, 2.169, 23.739], [8.568, 4.866, 12.454], [7.77, 7.413, 23.742], [7.942, 3.504, 16.023], [6.022, 6.269, 23.313], [4.619, 9.292, 18.155], [4.27, 2.167, 23.741], [0.773, 8.86, 22.223], [9.596, 1.721, 19.72], [5.174, 10.124, 14.507], [2.523, 2.492, 21.926], [9.523, 7.746, 21.932], [7.772, 8.86, 22.222], [9.521, 10.272, 21.742], [5.834, 6.757, 19.877], [6.022, 7.746, 21.93], [2.522, 10.273, 21.739], [9.522, 6.267, 23.313], [9.521, 1.025, 23.322], [2.522, 6.268, 23.313], [4.277, 8.4, 20.153], [7.796, 4.101, 18.057], [0.772, 2.169, 23.738], [6.122, 1.868, 19.681], [6.022, 1.021, 23.32], [9.738, 0.021, 18.467], [9.298, 6.813, 19.48], [1.004, 0.92, 19.78], [2.781, 7.86, 18.132], [4.216, 9.121, 16.073], [4.216, 2.732, 20.143], [6.287, 2.525, 17.859], [9.521, 2.494, 21.928], [4.276, 10.225, 23.695], [4.806, 0.354, 19.487], [4.273, 4.972, 23.684], [7.526, 5.786, 19.438], [1.396, 6.153, 16.091], [7.679, 8.355, 20.115], [2.603, 6.961, 19.933], [9.523, 5.021, 21.726], [6.02, 2.493, 21.927], [7.771, 3.608, 22.209], [2.523, 7.747, 21.931], [0.812, 6.164, 19.593], [2.551, 4.59, 15.439], [2.522, 1.023, 23.321], [6.175, 4.919, 17.181], [0.772, 7.413, 23.742], [8.03, 9.56, 18.652], [5.75, 1.471, 15.168], [0.287, 3.401, 11.166], [9.57, 8.716, 14.107], [0.94, 9.784, 18.59], [5.95, 6.539, 15.922], [9.136, 3.187, 12.137], [0.858, 0.542, 14.466], [10.254, 9.883, 15.3], [3.856, 6.34, 15.851], [9.115, 0.587, 15.896], [9.713, 2.673, 13.694], [5.746, 3.115, 15.949], [3.405, 0.298, 13.993], [8.001, 8.717, 13.149], [7.804, 3.195, 20.022], [3.091, 4.872, 13.598], [0.824, 4.314, 18.278], [9.483, 5.308, 18.045], [7.776, 0.655, 19.779], [9.129, 8.11, 18.064], [7.978, 10.241, 12.187], [1.996, 1.905, 12.443]]}, "structure_after_r2SCAN": {"cell_angstrom": [10.5, 10.5, 29.0], "elements": "O Si Si O Si Si O O O O O O O O Si Si O Si O O Si O Si O O O O O O O O O Si Si Si Si O Si O O O O O O O O O Si Si Si O O Si O Si Si Si O O Si O Si O O O O O O O O Si O O O O Hf O Hf Hf O O Hf O O Hf O O O O O O O O O Hf O O O O Hf Hf O Hf Hf Hf O O Hf O Hf O O Hf Hf Hf O Hf O Hf Hf O Hf O O O O O O O O O O O O Hf O O Hf O O Hf Hf O O Ti O O O Ti Bi Ti O Ti O O O Ti O Ti O O Bi O O O O O", "tags": "00111101010010011110101010000111100000111001111110000100010111100000100121211221211121122222111212121221122221222221121211111112212111122221121211111111111111111111111", "positions_angstrom": [[3.792, 8.636, 7.644], [7.759, 6.128, 5.911], [9.838, 1.058, 9.361], [5.136, 9.137, 12.548], [10.458, 8.742, 8.862], [2.222, 9.241, 10.917], [2.529, 9.743, 5.715], [4.229, 4.93, 9.806], [0.84, 8.974, 7.518], [9.594, 7.424, 8.785], [9.82, 1.981, 8.047], [0.315, 0.647, 6.027], [0.945, 8.684, 10.128], [5.934, 2.507, 5.621], [5.158, 8.145, 8.385], [7.536, 1.019, 11.308], [8.089, 7.307, 11.815], [3.166, 1.098, 9.073], [6.372, 0.623, 10.255], [5.305, 6.587, 8.003], [2.13, 0.632, 13.272], [7.894, 6.068, 7.522], [4.737, 4.999, 13.048], [7.062, 10.428, 5.575], [6.207, 3.077, 9.677], [6.581, 5.103, 5.463], [7.075, 1.338, 7.773], [5.059, 8.904, 5.338], [7.426, 7.683, 5.502], [5.267, 8.163, 10.026], [3.09, 7.939, 11.318], [7.423, 2.277, 12.278], [8.055, 5.803, 11.247], [0.003, 4.905, 6.05], [1.467, 10.311, 6.8], [2.9, 5.617, 5.844], [6.392, 8.9, 7.643], [5.436, 4.038, 5.928], [5.037, 3.833, 11.968], [4.962, 6.525, 12.45], [5.762, 4.663, 14.305], [0.161, 3.307, 5.897], [8.515, 2.015, 5.724], [6.593, 5.468, 10.667], [1.748, 9.872, 12.33], [8.752, 1.698, 10.392], [2.733, 2.44, 9.91], [1.448, 2.338, 10.93], [6.069, 1.617, 8.999], [7.073, 1.446, 6.154], [10.377, 5.223, 7.649], [4.625, 1.343, 8.352], [3.629, 8.592, 6.008], [8.955, 5.289, 9.97], [6.535, 8.962, 6.004], [9.963, 1.967, 6.426], [4.356, 5.309, 8.268], [7.008, 8.88, 14.351], [9.2, 5.596, 5.329], [5.538, 4.267, 10.517], [3.145, 10.301, 10.068], [4.693, 7.929, 11.573], [9.468, 10.033, 9.007], [1.372, 5.433, 5.376], [4.016, 4.548, 5.257], [2.956, 5.472, 7.469], [5.168, 4.098, 7.543], [2.117, 0.875, 7.873], [0.682, 1.041, 10.252], [3.246, 7.139, 5.436], [9.157, 5.873, 8.502], [1.088, 3.324, 15.701], [4.474, 7.257, 23.485], [0.719, 3.19, 19.901], [0.977, 10.072, 23.44], [9.799, 2.378, 15.448], [1.107, 9.054, 16.418], [0.976, 3.452, 21.95], [4.477, 8.703, 21.963], [2.881, 10.356, 18.11], [6.229, 4.867, 21.468], [2.622, 7.636, 16.015], [5.796, 7.382, 17.82], [4.175, 3.301, 16.069], [4.476, 3.451, 21.952], [1.127, 8.534, 19.811], [9.777, 2.598, 17.732], [6.228, 10.116, 21.478], [0.976, 4.817, 23.425], [7.974, 10.071, 23.439], [7.978, 4.818, 23.425], [2.727, 4.865, 21.469], [4.335, 5.638, 19.489], [6.718, 9.768, 17.513], [3.164, 1.027, 19.786], [7.974, 2.013, 23.481], [8.539, 4.829, 12.437], [7.974, 7.258, 23.484], [8.141, 3.389, 15.815], [6.225, 6.113, 23.055], [4.789, 9.173, 17.931], [4.474, 2.011, 23.483], [0.976, 8.705, 21.965], [9.798, 1.592, 19.479], [5.286, 10.097, 14.356], [2.727, 2.337, 21.668], [9.726, 7.59, 21.673], [7.976, 8.704, 21.964], [9.725, 10.117, 21.483], [6.029, 6.62, 19.612], [6.225, 7.59, 21.672], [2.726, 10.118, 21.481], [9.725, 6.112, 23.055], [9.724, 0.87, 23.064], [2.726, 6.113, 23.055], [4.481, 8.252, 19.906], [7.999, 3.992, 17.835], [0.976, 2.013, 23.48], [6.314, 1.729, 19.44], [6.226, 0.866, 23.062], [9.93, -0.085, 18.212], [9.509, 6.705, 19.226], [1.178, 0.744, 19.576], [2.985, 7.751, 17.898], [4.373, 9.035, 15.871], [4.427, 2.624, 19.901], [6.488, 2.429, 17.647], [9.725, 2.338, 21.669], [4.48, 10.069, 23.437], [4.966, 0.235, 19.276], [4.477, 4.817, 23.425], [7.741, 5.671, 19.212], [1.592, 6.001, 16.036], [7.894, 8.236, 19.866], [2.799, 6.817, 19.679], [9.727, 4.865, 21.468], [6.224, 2.338, 21.669], [7.975, 3.452, 21.95], [2.727, 7.591, 21.673], [1.004, 6.028, 19.382], [2.74, 4.454, 15.308], [2.726, 0.868, 23.063], [6.394, 4.84, 16.967], [0.976, 7.258, 23.484], [8.222, 9.454, 18.407], [5.977, 1.413, 14.994], [0.299, 3.439, 11.078], [9.791, 8.674, 13.919], [1.126, 9.653, 18.356], [6.146, 6.454, 15.688], [9.139, 3.171, 12.019], [0.991, 0.621, 14.455], [10.419, 9.819, 15.149], [4.047, 6.253, 15.634], [9.209, 0.458, 15.713], [9.808, 2.568, 13.504], [5.946, 3.04, 15.752], [3.554, 0.461, 13.952], [8.182, 8.703, 13.029], [8.003, 3.062, 19.79], [3.18, 4.784, 13.465], [1.023, 4.19, 18.026], [9.693, 5.199, 17.808], [7.978, 0.521, 19.552], [9.333, 8.002, 17.814], [8.083, 10.21, 12.051], [2.041, 1.976, 12.395]]}, "run_times": ["melt and quench of 2 cells with the learned potential PET-MAD, 64 runs (167 atoms): 2,158 to 6,281 s each on 4 vCPUs (AMD EPYC, Intel Xeon).", "r²SCAN relaxation, 128 runs (167 atoms): 103 to 1,185 s each on 16 vCPUs (AMD EPYC, Intel Xeon).", "HSE06 single point, 4 runs (167 atoms): 488 to 725 s each on 16 vCPUs (AMD EPYC, Intel Xeon)."]}